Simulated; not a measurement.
{"formula": "Ni4IrPt5", "space_group": "P4/mmm", "property": "electric field gradients and quadrupole couplings", "method": {"name": "r²SCAN", "program": "our DFT code", "known_error": "These runs use our DFT code's usual PAW data, as the ground state did."}, "notes": ["The gradients are for atoms at rest. Vzz is the tensor's principal value of largest size. A coupling is the size of eQVzz/h, for the isotope's tabulated quadrupole moment Q (Stone, IAEA, INDC(NDS)-0833, 2021). A site's number counts its element's sites in the structure's order.", "Spin–orbit coupling is left out, which can move the gradients at and beside Ir and Pt. In our tests it moved some heavy elements' by next to nothing, and Bi's in Bi₂Se₃ by over half.", "The gradients are those of the magnetic state, whose order, uneven filling of the orbitals or slight distortion can give a site a gradient or an asymmetry that the structure's symmetry forbids. Where it makes a site's atoms differ, the largest is given. An NQR line leaves out the hyperfine field of that order, which would split it.", "The remaining notes are on the crystal's structure and ground state.", "r²SCAN can give a metal moments that are too large, or that the real one lacks, and can choose the wrong order."], "caution": "Some of these results are doubtful; see the notes after them.", "values": {"sites": {"Ni1": {"Vzz_1e21_V_per_m2": 4.09, "asymmetry": 0.0, "isotope": "61Ni", "quadrupole_coupling_size_MHz": 16.0, "highest_NQR_line_MHz": 8.0}, "Ni2": {"Vzz_1e21_V_per_m2": 3.03, "asymmetry": 0.0, "isotope": "61Ni", "quadrupole_coupling_size_MHz": 11.9, "highest_NQR_line_MHz": 5.93}, "Ir": {"Vzz_1e21_V_per_m2": 1.53, "asymmetry": 0.0, "Vzz_axis": "along c", "isotope": "191Ir", "quadrupole_coupling_size_MHz": 30.2, "highest_NQR_line_MHz": 15.1}, "Pt1": {"Vzz_1e21_V_per_m2": 5.73, "asymmetry": 0.0}, "Pt2": {"Vzz_1e21_V_per_m2": 0.57, "asymmetry": 0.0}, "Pt3": {"Vzz_1e21_V_per_m2": 5.7, "asymmetry": 0.0}}}, "structure": {"cell": {"a": 2.717, "c": 18.206}, "sites": [["Ni", "2g", 0, 0, 0.2066], ["Ni", "2g", 0, 0, 0.4022], ["Ir", "1a", 0, 0, 0], ["Pt", "1d", 0.5, 0.5, 0.5], ["Pt", "2h", 0.5, 0.5, 0.1086], ["Pt", "2h", 0.5, 0.5, 0.3042]], "relaxed_in": "r²SCAN", "starting_structure": "a calculated one from the Alexandria database"}, "ground_state": {"method": "r²SCAN", "program": "our DFT code", "energy_above_hull_meV_per_atom": 45, "magnetic_order": "ferromagnetic", "kind_of_order_is_decided_in_this_method": false}, "notes_on_the_results": {"notes": ["At Ir, a coarser mesh of k-points changes the gradient by 10%.", "By Löwdin's projections in our DFT code, Ir's d orbitals hold 7.93 electrons, and dxy + dx²−y² − (dxz + dyz)/2 − dz² is −0.02, with z along the axis of Vzz. These counts move charge from anions to cations, so they compare only between sites with like neighbours, and to about 0.03 electron. A positive imbalance makes Vzz more positive, but uneven p orbitals, which aren't counted, often outweigh it.", "The gradient at Pt1, Pt2 and Pt3 is what is left of large parts that cancel.", "The gradient at Ir is less sure than the known error says.", "The gradient at Ni1 and Ni2 is less sure than the known error says. In our repeats of gradients over 0.3 × 10²¹ V/m² that passed our other checks, our DFT code's and VASP's sizes differed by over a quarter at 17 of 48 sites of Ni, against 4% of the sites of most other elements.", "At Ni1, Ni2, Pt1, Pt2 and Pt3, a coarser mesh of k-points may change the gradient by up to a quarter, or by 0.04 × 10²¹ V/m² where it is small.", "We haven't compared a gradient at Pt1, Pt2 and Pt3 with measurement, so the known error doesn't cover it.", "The remaining notes are on the crystal's structure and ground state.", "The magnetic order is undecided, since the lowest states are too close to rank with confidence."]}, "run_times": {"this_property": ["Our DFT code, r²SCAN single point with electric field gradients (10 atoms, 2,904 k-points, spin-polarised): 80 s on 16 vCPUs (Intel Xeon).", "Our DFT code, r²SCAN single point with electric field gradients on a coarser k-mesh as a check (10 atoms, 1,444 k-points, spin-polarised): 6.2 min on 4 vCPUs (Intel Xeon).", "Our DFT code, r²SCAN single point (10 atoms, 676 k-points, spin-polarised): 1.9 min on 4 vCPUs (AMD EPYC).", "Together these used 54 vCPU-minutes."]}}